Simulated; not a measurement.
{"formula": "Np2Ir3Zn", "space_group": "R-3m", "property": "orbital make-up of the electronic states", "method": {"name": "r²SCAN, with Löwdin's projections of the states", "program": "our DFT code", "known_error": "In our tests on 61 crystals, our DFT code and VASP agreed within 0.05 eV on a centre and 1 point on a share nine times in ten, but another choice of orbitals often changes a share by 10 to 60% of itself, and typically moves a centre by 0.1 eV, or by 0.3 for an early metal's d and 0.7 for a metal's p."}, "notes": ["Our DFT code projects the states on free atoms' orbitals, made orthogonal by Löwdin's method, and our own script averages over energy, so counts and shares are approximate.", "A shell's centre is the mean energy of the middle 80% of its filled states, over all its element's atoms, and its marks are the means around their 10% and 90% points. Its count includes its share of the bonds, so a formally empty shell has one too.", "In our tests against measurement (in arXiv:1505.05245 and arXiv:2007.11150), r²SCAN put the d states of Zn and Cd 1.6 to 3.2 eV too high.", "Energies are from the Fermi level, and states are counted down to −12 eV, or −17 for Np 6d and Zn 3d. A shell may have gaps between its marks, so its centre is a mean and needn't be a level. Weight in a distant band can pull a mark far out, and the centre too.", "In reality the 5f states of Np are much changed by spin–orbit coupling and by correlation, which are left out, so their figures are only a rough guide.", "Densities of states are of both spins, and are converged to about 5%, except beside narrow peaks and in dips. Those at the Fermi level are averaged over about 0.1 eV, so beside a steep edge they take in its tail.", "The rest of the states lies in shells that aren't named, such as most elements' outer s, or in no orbital, as between the atoms. Most metals' empty p shells aren't projected on, so their neighbours' counts and shares take in part of that weight.", "The d shell of Np is wide enough to take in part of the neighbours' states, so its weight in the filled states and at the Fermi level can be too high.", "These states are calculated without spin–orbit coupling, which would split Ir 5d.", "The remaining notes are on the crystal's structure and ground state.", "A partly filled 5f shell has several states in r²SCAN, and a calculation can end in one that is up to 0.1 eV per atom above the lowest, with another gap and another ranking of the magnetic orders. In our tests, r²SCAN's volumes for metals with moments on uranium, plutonium or americium ran from 6% too small to 15% too large.", "The ground state's moments on neptunium are the spins alone, without the orbital moments that spin–orbit coupling brings. The real moments on neptunium, and their order, may be quite different, and in many such metals they vanish.", "DFT can miss strong correlation in the 5f bands of neptunium, so the real states at the Fermi level may be quite different.", "r²SCAN can give a metal moments that are too large, or that the real one lacks, and can choose the wrong order."], "structure": {"cell": {"a": 5.533, "c": 12.143}, "sites": [["Np", "6c", 0, 0, 0.3736], ["Ir", "9d", 0.5, 0, 0.5], ["Zn", "3a", 0, 0, 0]], "relaxed_in": "r²SCAN", "starting_structure": "a calculated one from the Alexandria database"}, "values": {"filled_shells": {"Np 6d": {"electrons_per_atom": 2.6, "centre_eV": -3.13, "lower_mark_eV": -5.9, "upper_mark_eV": -0.6}, "Np 5f": {"electrons_per_atom": 4.1, "centre_eV": -1.05, "lower_mark_eV": -2.6, "upper_mark_eV": -0.3}, "Ir 5d": {"electrons_per_atom": 8.0, "centre_eV": -2.91, "lower_mark_eV": -5.0, "upper_mark_eV": -0.9}, "Zn 3d": {"electrons_per_atom": 9.9, "centre_eV": -7.39, "lower_mark_eV": -7.7, "upper_mark_eV": -6.6}}, "states_at_the_fermi_level_per_eV_per_atom": 0.78, "mean_states_per_eV_per_atom_in_ranges_from_the_fermi_level": {"−1.5 to 0 eV": 1.46, "−0.3 to 0 eV": 1.01, "0 to 0.3 eV": 0.62, "0 to 1.5 eV": 1.05}, "shares_at_the_fermi_level_percent": {"Np 5f": 37, "Ir 5d": 35, "Np 6d": 16, "the rest": 12}, "states_at_the_fermi_level_per_eV_per_atom_of_its_element": {"Np 6d": 0.37, "Np 5f": 0.86, "Ir 5d": 0.54, "Zn 3d": 0.018}}, "ground_state": {"method": "r²SCAN", "program": "our DFT code", "energy_above_hull_meV_per_atom": 0, "magnetic_order": "ferromagnetic"}, "notes_on_the_results": {"notes": ["Within 1.5 eV of the Fermi level the density of states, per eV and atom and averaged over about 0.1 eV, is highest (1.93) at −1.10 eV. It stays above half of that from −1.68 to −0.12 eV, which reaches beyond those 1.5 eV. Within 1.5 eV of the Fermi level it is lowest (0.59) at +0.20 eV."]}, "run_times": {"this_property": ["Our DFT code, r²SCAN single point with density of states (6 atoms, 8×8×8 k-mesh, 15×15×15 k-mesh for the density of states, spin-polarised): 49 s on 16 vCPUs (Intel Xeon)."]}}